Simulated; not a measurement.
{"series": "Reduction of Ru(VI) with 3 × fluoride, at a net charge of q, to Ru(IV), with a proton for each electron", "what_changes": "the net charge q, by protons", "about": "These values are gathered from the members' own records, and the series may have further members that aren't given here. A pair of members is compared in the methods that have both. The methods disagree on it if two put it in opposite orders, each by more than any stated margin, and it's otherwise too close to tell if one is within that margin. Signs are counted likewise. A percentage is null where the mean size is within the margin. Agreement between methods doesn't show that they're right.", "quantities": [{"quantity": "standard potential against the hydrogen electrode, in V, with 12 outer waters", "methods_and_checks": ["Single points in def2-TZVPD and SMD water, with any CCSD(T) in a local approximation (DLPNO) and near its basis limit, on B3LYP-D4's structures and vibrations of the lowest forms that a learned potential proposed, at 25 °C. Any CCSD(T) has ωB97M-V's outer waters. All methods share their arrangements, which scatter by about 6 kJ/mol a solute, so small differences between members may be chance. Against 76 potentials that were measured, or follow from measured constants, ωB97M-V's values with 12 outer waters were 0.20 V off on average (34% of their mean size), with a mean error of +0.12. The other methods' average misses were: PBE0-D3(BJ) 0.19, r²SCAN-D4 0.31, CCSD(T) 0.08 (on 12). Between like-charged cases that differ only in the ion or the ligand, the 104 changes were off by 35% of their measured mean size, and 96% of the 83 of 0.2 V or more had the right sign. Within one oxidation state, the 46 changes were off by 14% of their measured mean size, and 100% of the 35 of 0.2 V or more had the right sign. The check of ωB97M-V, whose marks were 0.3 V, 50% and 85%, was passed."], "members": [{"member": "q = 0", "note": "[RuOF₃(OH)(H₂O)] + 2 H⁺ + 2 e⁻ ⇌ [RuF₃(OH)(H₂O)₂]. For a cluster of [RuOF₃(OH)(H₂O)]: Its closed shell is unstable: letting the spins polarise lowers PBE0's energy by 0.02 eV in a small basis, but the energies are the closed shell's. Its record lists a doubt.", "ωB97M-V": 1.91, "PBE0-D3(BJ)": 1.75, "r²SCAN-D4": 1.35}, {"member": "q = −1", "note": "[RuO₂F₃(H₂O)]⁻ + 2 H⁺ + 2 e⁻ ⇌ [RuF₃(OH)₂(H₂O)]⁻.", "ωB97M-V": 1.61, "PBE0-D3(BJ)": 1.37, "r²SCAN-D4": 0.98}], "agreement": {"margin": 0.05, "all methods": {"on_each_member's_sign": {"agree": 2, "disagree": 0}, "on_each_pair's_order": {"agree": 1, "disagree": 0}}, "PBE0-D3(BJ) against ωB97M-V": {"on_each_member's_sign": {"agree": 2, "disagree": 0}, "on_each_pair's_order": {"agree": 1, "disagree": 0}, "mean_difference": -0.2, "mean_absolute_difference_as_percent_of_the_mean_size": 11.4, "mean_absolute_difference_in_changes_between_members_as_percent_of_their_mean_size": 26.7}, "r²SCAN-D4 against ωB97M-V": {"on_each_member's_sign": {"agree": 2, "disagree": 0}, "on_each_pair's_order": {"agree": 1, "disagree": 0}, "mean_difference": -0.595, "mean_absolute_difference_as_percent_of_the_mean_size": 33.8, "mean_absolute_difference_in_changes_between_members_as_percent_of_their_mean_size": 23.3}}}, {"quantity": "standard potential against the hydrogen electrode, in V, with no outer waters", "methods_and_checks": ["Single points in def2-TZVPD and SMD water, with any CCSD(T) in a local approximation (DLPNO) and near its basis limit, on B3LYP-D4's structures and vibrations of the lowest forms that a learned potential proposed, at 25 °C. Each species' form was chosen by ωB97M-V, allowing for outer waters, and so needn't be its lowest without them, or in another method. Against 76 potentials that were measured, or follow from measured constants, ωB97M-V's values with no outer waters were 0.47 V off on average (83% of their mean size), with a mean error of +0.43. The other methods' average misses were: PBE0-D3(BJ) 0.36, r²SCAN-D4 0.27, LC-ωPBE-D3(BJ) 0.44, CCSD(T) 0.29 (on 12). Between like-charged cases that differ only in the ion or the ligand, the 104 changes were off by 29% of their measured mean size, and 99% of the 83 of 0.2 V or more had the right sign. Within one oxidation state, the 46 changes were off by 18% of their measured mean size, and 100% of the 35 of 0.2 V or more had the right sign. The check of ωB97M-V, whose marks were 0.3 V, 50% and 85%, was missed."], "members": [{"member": "q = 0", "note": "[RuOF₃(OH)(H₂O)] + 2 H⁺ + 2 e⁻ ⇌ [RuF₃(OH)(H₂O)₂]. Its record lists a doubt.", "ωB97M-V": 1.79, "PBE0-D3(BJ)": 1.64, "r²SCAN-D4": 1.23, "LC-ωPBE-D3(BJ)": 1.85}, {"member": "q = −1", "note": "[RuO₂F₃(H₂O)]⁻ + 2 H⁺ + 2 e⁻ ⇌ [RuF₃(OH)₂(H₂O)]⁻.", "ωB97M-V": 1.46, "PBE0-D3(BJ)": 1.24, "r²SCAN-D4": 0.83, "LC-ωPBE-D3(BJ)": 1.46}], "agreement": {"margin": 0.05, "all methods": {"on_each_member's_sign": {"agree": 2, "disagree": 0}, "on_each_pair's_order": {"agree": 1, "disagree": 0}}, "PBE0-D3(BJ) against ωB97M-V": {"on_each_member's_sign": {"agree": 2, "disagree": 0}, "on_each_pair's_order": {"agree": 1, "disagree": 0}, "mean_difference": -0.185, "mean_absolute_difference_as_percent_of_the_mean_size": 11.4, "mean_absolute_difference_in_changes_between_members_as_percent_of_their_mean_size": 21.2}, "r²SCAN-D4 against ωB97M-V": {"on_each_member's_sign": {"agree": 2, "disagree": 0}, "on_each_pair's_order": {"agree": 1, "disagree": 0}, "mean_difference": -0.595, "mean_absolute_difference_as_percent_of_the_mean_size": 36.6, "mean_absolute_difference_in_changes_between_members_as_percent_of_their_mean_size": 21.2}, "LC-ωPBE-D3(BJ) against ωB97M-V": {"on_each_member's_sign": {"agree": 2, "disagree": 0}, "on_each_pair's_order": {"agree": 1, "disagree": 0}, "mean_difference": 0.03, "mean_absolute_difference_as_percent_of_the_mean_size": 1.8, "mean_absolute_difference_in_changes_between_members_as_percent_of_their_mean_size": 18.2}}}]}